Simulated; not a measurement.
{"material": "amorphous SiO₂/largely crystalline HfO₂ with an oxide layer of 75% Mo and 25% Pb", "family": "dipole layers between amorphous silica and largely crystalline hafnia", "design": {"dopant": "Mo", "codopant": "Pb", "share": 25}, "added_cations_1e14_per_cm2": {"Mo": 5.44, "Pb": 1.81}, "method": "Learned potentials made this structure. NEP89 quenched the two films, and PET-MAD relaxed them, and then, with every mass set to 25 u, melted the middle of the stack at 5000 K, held it at 3200 K for 4.5 ps, cooled it to 1400 K in 9 ps and then to 100 K, and relaxed it. r²SCAN at 500 eV (PAW, Γ point, dipole correction) then relaxed it for up to 12 steps, towards 0.12 eV/Å. Atoms tagged 0 stayed where the potentials put them, and those tagged 2 moved as one body. The undoped stacks' and crystalline oxides' values were calculated beforehand in the DFT code, with the same PAW files. A threshold shift is the vacuum step of a blank, which is the same stack with a layer of HfO₂, less this stack's.", "check_against_measurements": "This method missed its check: for six elements, differences between mean shifts were 0.32 V off, where 0.25 was allowed and predicting no change gives 0.44. That supports a large change's direction, and not its size. The other quantities are unchecked. No measured shift was compared for Mo. No measured shift was compared for Pb.", "limits": "There is no silicon channel, gate metal or fixed charge, and the layer was put at the interface by hand. The potentials have no explicit long-range electrostatics. PET-MAD's energies favour large dipoles more than r²SCAN's do, so it probably exaggerates differences between layers. The slab's free faces can set its gap. The melt's height is fixed by an assumed volume for each oxide, which the added thickness mostly repeats.", "note": "This is one small glass. Its step scatters from glass to glass by 0.6 to 1.2 V, depending on the layer, so only the mean of many is a prediction. A state's shares are as the DFT code divides it among the atoms, and another division would give other shares.", "zero_of_the_shifts": "The blank only adds HfO₂ to HfO₂, which should shift nothing, yet its vacuum step lies 0.26 ± 0.05 V from that of the stack with no layer, for an unknown cause. So the zero of these shifts is unsure by about that much, and those from the blank were mostly more negative than the measured ones.", "threshold_shift_of_all_cells_V": {"mean": -0.467, "standard_error": 0.072, "cells": 124, "mean_from_the_stack_with_no_layer": -0.209}, "r2SCAN": {"vacuum_step_hafnia_less_silica_eV": -1.537, "slab_gap_eV": 2.594, "highest_filled_state_shares": {"Si": 0.0, "O": 0.88, "Hf": 0.04, "Mo": 0.01, "Pb": 0.08}, "lowest_empty_state_shares": {"Si": 0.0, "O": 0.38, "Hf": 0.04, "Mo": 0.58, "Pb": 0.0}, "threshold_shift_V": -0.865, "largest_force_left_eV_per_angstrom": 0.079, "dopants": {"Mo": {"effective_coordination_number": 3.99, "oxygen_bond_angstrom": 1.792, "share_of_its_oxygens_on_Si": 0.08, "share_of_its_oxygens_on_Hf": 0.58}, "Pb": {"effective_coordination_number": 3.64, "oxygen_bond_angstrom": 2.346, "share_of_its_oxygens_on_Si": 0.12, "share_of_its_oxygens_on_Hf": 0.75}}, "Si_O_Si_bridges": 46, "oxygens_on_one_Si": 4, "O_O_bonds": 0}, "structure_from_the_learned_potentials": {"cell_angstrom": [10.5, 10.5, 31.0], "elements": "Si O O O O O Si Si Si O O Si O O O O Si O Si O O Si Si O O O Si O O Si O O Si Si O Si O Si O O Si Si Si O O O O O Si O O O O O O O O O Si O O O Si O Si O Si O O O Si O Hf Hf Hf O O O O O O O O O O O O Hf Hf Hf O O Hf Hf Hf O Hf Hf O Hf Hf O O O O O Hf O O O Hf Hf O Hf O O O Hf O Hf O O O O O O O O Hf O O O O O O Hf Hf Hf O Hf O O O O O Mo O O O O O Mo O O O Mo O O O O Mo Mo O O O Mo O Pb O O O Pb", "tags": "1110001011101001010110000001010001111000110010010101001010110110100101012222112221122111111211222121212111221111211122122111122222122121222111221111111111111111111111111111", "positions_angstrom": [[9.829, 6.292, 11.227], [9.106, 5.333, 10.096], [5.362, 9.152, 10.275], [1.648, 9.165, 5.862], [3.771, 7.743, 5.484], [7.476, 1.032, 6.125], [2.096, 2.301, 12.035], [8.667, 5.42, 8.538], [6.23, 7.294, 12.881], [0.528, 1.782, 12.001], [5.395, 3.466, 11.484], [5.131, 8.196, 6.271], [9.512, 7.862, 10.877], [7.151, 5.95, 8.418], [3.136, 3.356, 7.428], [3.173, 9.849, 14.667], [9.757, 3.975, 6.516], [7.283, 8.184, 12.079], [4.71, 3.02, 7.4], [3.234, 2.127, 10.833], [1.971, 4.349, 9.587], [0.182, 9.459, 6.478], [2.316, 7.725, 6.18], [6.136, 0.165, 8.147], [9.752, 8.157, 6.141], [8.655, 4.036, 7.705], [6.038, 0.501, 6.588], [3.317, 9.799, 11.87], [9.465, 2.635, 5.711], [2.081, 5.001, 11.077], [4.958, 1.707, 6.462], [1.26, 6.576, 5.761], [10.224, 6.617, 6.326], [4.186, 8.618, 11.216], [2.746, 1.463, 13.253], [4.835, 2.338, 10.475], [4.336, 1.658, 15.616], [5.891, 5.716, 7.43], [1.317, 1.88, 8.729], [0.708, 3.971, 7.233], [6.297, 10.324, 9.718], [4.846, 4.745, 12.292], [0.189, 0.71, 8.888], [9.818, 6.382, 7.897], [2.885, 6.672, 15.027], [0.458, 9.828, 8.054], [9.933, 0.17, 5.762], [5.825, 1.075, 10.647], [9.016, 1.282, 6.479], [1.785, 3.87, 12.219], [6.062, 6.858, 6.255], [0.153, 0.049, 10.337], [9.345, 1.273, 8.099], [4.539, 5.926, 8.321], [3.421, 7.662, 10.138], [2.402, 7.455, 7.791], [9.292, 5.843, 12.665], [9.585, 5.311, 5.588], [0.063, 0.211, 11.941], [3.613, 5.407, 11.473], [4.741, 8.423, 7.842], [4.759, 7.84, 12.51], [8.429, 8.99, 11.3], [5.104, 2.772, 8.944], [2.627, 10.312, 13.259], [5.697, 9.625, 5.765], [1.774, 3.389, 8.298], [0.966, 6.148, 11.164], [5.662, 4.224, 6.83], [6.129, 5.714, 12.487], [3.788, 7.325, 8.598], [7.801, 9.798, 10.031], [4.39, 4.53, 25.076], [7.891, 9.783, 25.094], [6.14, 1.866, 23.979], [7.89, 0.751, 23.702], [7.022, 5.759, 17.767], [1.056, 9.935, 12.954], [6.142, 8.488, 25.463], [4.392, 3.277, 23.491], [7.894, 8.532, 23.509], [3.205, 8.816, 17.045], [4.711, 5.649, 19.064], [6.138, 5.677, 25.509], [6.137, 0.432, 25.515], [1.466, 4.618, 19.35], [6.117, 4.343, 20.793], [2.797, 6.31, 19.929], [4.621, 8.806, 21.495], [3.137, 0.268, 16.545], [6.058, 7.413, 21.912], [4.39, 0.75, 23.694], [6.042, 4.094, 18.693], [0.929, 3.605, 21.32], [4.39, 9.784, 25.091], [0.89, 0.751, 23.695], [0.89, 4.532, 25.081], [7.854, 3.071, 21.182], [4.393, 8.53, 23.507], [5.852, 7.311, 18.708], [7.889, 4.53, 25.079], [6.64, 2.738, 14.41], [2.64, 0.434, 25.512], [7.954, 3.757, 19.25], [0.832, 2.264, 19.757], [9.641, 4.441, 21.148], [2.642, 7.12, 23.988], [9.637, 3.238, 25.454], [1.376, 10.247, 20.407], [4.384, 0.21, 20.71], [4.396, 3.5, 21.434], [0.779, 8.488, 21.339], [9.643, 8.49, 25.465], [7.924, 8.291, 21.397], [2.687, 3.932, 16.743], [9.482, 9.614, 21.127], [7.891, 6.006, 23.696], [9.64, 1.869, 23.983], [4.362, 4.218, 13.791], [9.642, 7.121, 23.989], [2.642, 5.679, 25.509], [2.056, 1.574, 17.773], [6.499, 9.746, 21.044], [7.628, 7.378, 19.676], [2.642, 2.147, 21.777], [2.642, 3.238, 25.447], [0.886, 3.278, 23.497], [9.642, 0.433, 25.516], [2.64, 1.867, 23.977], [7.89, 3.278, 23.494], [5.52, 3.986, 16.607], [9.64, 5.678, 25.509], [0.892, 6.003, 23.695], [2.729, 7.67, 21.797], [0.891, 8.529, 23.507], [9.888, 0.738, 20.101], [0.89, 9.785, 25.09], [6.141, 7.121, 23.987], [6.139, 3.236, 25.448], [2.791, 1.172, 19.778], [2.778, 4.862, 21.434], [9.704, 10.246, 18.218], [4.392, 6.003, 23.69], [2.64, 8.491, 25.461], [6.415, 9.65, 18.47], [10.061, 9.606, 16.567], [8.491, 7.88, 16.629], [7.982, 5.333, 15.366], [9.657, 7.27, 21.903], [5.671, 7.553, 16.759], [0.012, 3.631, 17.117], [2.286, 7.416, 16.423], [9.723, 1.992, 21.79], [4.201, 7.981, 19.733], [1.049, 7.28, 19.844], [5.989, 0.455, 19.506], [6.1, 1.981, 18.593], [1.043, 10.48, 16.185], [8.978, 10.232, 15.448], [0.507, 7.909, 16.246], [1.533, 3.417, 17.877], [5.15, 3.156, 15.114], [3.914, 2.933, 19.589], [9.082, 10.149, 12.267], [6.636, 7.428, 14.431], [7.254, 6.796, 16.084], [2.461, 6.338, 17.785], [9.09, 4.084, 13.86], [6.071, 2.129, 21.873], [7.891, 1.198, 20.092], [4.122, 0.383, 18.352], [9.357, 5.621, 19.128]]}, "structure_after_r2SCAN": {"cell_angstrom": [10.5, 10.5, 31.0], "elements": "Si O O O O O Si Si Si O O Si O O O O Si O Si O O Si Si O O O Si O O Si O O Si Si O Si O Si O O Si Si Si O O O O O Si O O O O O O O O O Si O O O Si O Si O Si O O O Si O Hf Hf Hf O O O O O O O O O O O O Hf Hf Hf O O Hf Hf Hf O Hf Hf O Hf Hf O O O O O Hf O O O Hf Hf O Hf O O O Hf O Hf O O O O O O O O Hf O O O O O O Hf Hf Hf O Hf O O O O O Mo O O O O O Mo O O O Mo O O O O Mo Mo O O O Mo O Pb O O O Pb", "tags": "1110001011101001010110000001010001111000110010010101001010110110100101012222112221122111111211222121212111221111211122122111122222122121222111221111111111111111111111111111", "positions_angstrom": [[9.854, 6.286, 11.214], [9.122, 5.326, 10.091], [5.431, 9.103, 10.25], [1.648, 9.165, 5.862], [3.771, 7.743, 5.484], [7.476, 1.032, 6.125], [2.12, 2.3, 12.034], [8.667, 5.42, 8.538], [6.269, 7.283, 12.843], [0.56, 1.767, 12.016], [5.434, 3.44, 11.468], [5.131, 8.196, 6.271], [9.549, 7.855, 10.855], [7.151, 5.95, 8.418], [3.136, 3.356, 7.428], [3.266, 9.832, 14.611], [9.757, 3.975, 6.516], [7.319, 8.173, 12.041], [4.71, 3.02, 7.4], [3.247, 2.133, 10.826], [1.969, 4.34, 9.589], [0.182, 9.459, 6.478], [2.316, 7.725, 6.18], [6.136, 0.165, 8.147], [9.752, 8.157, 6.141], [8.655, 4.036, 7.705], [6.038, 0.501, 6.588], [3.41, 9.833, 11.83], [9.465, 2.635, 5.711], [2.101, 4.991, 11.073], [4.958, 1.707, 6.462], [1.26, 6.576, 5.761], [10.224, 6.617, 6.326], [4.239, 8.614, 11.195], [2.785, 1.464, 13.245], [4.85, 2.32, 10.466], [4.398, 1.642, 15.56], [5.891, 5.716, 7.43], [1.317, 1.88, 8.729], [0.708, 3.971, 7.233], [6.329, 10.311, 9.71], [4.886, 4.731, 12.254], [0.189, 0.71, 8.888], [9.818, 6.382, 7.897], [2.959, 6.698, 14.951], [0.458, 9.828, 8.054], [9.933, 0.17, 5.762], [5.82, 1.045, 10.641], [9.016, 1.282, 6.479], [1.803, 3.868, 12.223], [6.062, 6.858, 6.255], [0.171, 0.053, 10.334], [9.345, 1.273, 8.099], [4.539, 5.926, 8.321], [3.434, 7.671, 10.138], [2.402, 7.455, 7.791], [9.319, 5.839, 12.655], [9.585, 5.311, 5.588], [0.109, 0.193, 11.938], [3.643, 5.379, 11.44], [4.741, 8.423, 7.842], [4.795, 7.834, 12.492], [8.472, 8.985, 11.285], [5.104, 2.772, 8.944], [2.701, 10.311, 13.217], [5.697, 9.625, 5.765], [1.774, 3.389, 8.298], [0.991, 6.141, 11.162], [5.662, 4.224, 6.83], [6.164, 5.708, 12.428], [3.788, 7.325, 8.598], [7.846, 9.824, 10.03], [4.428, 4.5, 24.994], [7.928, 9.752, 25.013], [6.178, 1.836, 23.898], [7.928, 0.72, 23.62], [7.076, 5.725, 17.701], [1.136, 9.909, 12.908], [6.179, 8.458, 25.382], [4.429, 3.247, 23.41], [7.931, 8.502, 23.427], [3.242, 8.8, 17.001], [4.758, 5.593, 19.018], [6.176, 5.647, 25.427], [6.174, 0.401, 25.434], [1.485, 4.567, 19.252], [6.169, 4.298, 20.72], [2.842, 6.272, 19.846], [4.653, 8.776, 21.412], [3.199, 0.242, 16.482], [6.091, 7.384, 21.83], [4.428, 0.72, 23.612], [6.107, 4.045, 18.622], [0.966, 3.557, 21.247], [4.427, 9.754, 25.01], [0.927, 0.721, 23.613], [0.928, 4.501, 25.0], [7.897, 3.022, 21.104], [4.43, 8.5, 23.426], [5.89, 7.257, 18.659], [7.926, 4.5, 24.998], [6.725, 2.746, 14.412], [2.678, 0.404, 25.43], [8.01, 3.732, 19.186], [0.874, 2.213, 19.675], [9.688, 4.404, 21.096], [2.679, 7.09, 23.907], [9.674, 3.208, 25.373], [1.415, 10.205, 20.334], [4.415, 0.178, 20.648], [4.442, 3.467, 21.353], [0.816, 8.446, 21.252], [9.681, 8.46, 25.383], [7.959, 8.26, 21.319], [2.582, 3.896, 16.61], [9.518, 9.568, 21.013], [7.928, 5.975, 23.614], [9.677, 1.838, 23.902], [4.413, 4.206, 13.752], [9.679, 7.091, 23.908], [2.68, 5.649, 25.428], [2.112, 1.532, 17.705], [6.527, 9.693, 20.925], [7.67, 7.337, 19.605], [2.673, 2.113, 21.701], [2.679, 3.208, 25.365], [0.923, 3.248, 23.416], [9.679, 0.403, 25.434], [2.678, 1.837, 23.896], [7.927, 3.248, 23.413], [5.499, 4.019, 16.547], [9.678, 5.648, 25.428], [0.929, 5.973, 23.614], [2.766, 7.625, 21.715], [0.928, 8.499, 23.426], [9.917, 0.693, 20.006], [0.928, 9.755, 25.009], [6.178, 7.091, 23.906], [6.176, 3.206, 25.367], [2.829, 1.129, 19.714], [2.823, 4.819, 21.342], [9.785, 10.218, 18.117], [4.429, 5.973, 23.609], [2.678, 8.461, 25.38], [6.496, 9.642, 18.365], [10.129, 9.582, 16.463], [8.554, 7.879, 16.567], [8.058, 5.328, 15.32], [9.692, 7.238, 21.816], [5.724, 7.515, 16.715], [-0.056, 3.511, 17.09], [2.348, 7.393, 16.364], [9.773, 1.942, 21.706], [4.232, 7.944, 19.651], [1.09, 7.241, 19.754], [6.021, 0.421, 19.397], [6.157, 1.953, 18.477], [1.104, 10.472, 16.064], [9.032, 10.206, 15.359], [0.566, 7.879, 16.182], [1.496, 3.352, 17.799], [5.208, 3.142, 15.065], [3.968, 2.871, 19.521], [9.138, 10.115, 12.275], [6.688, 7.405, 14.387], [7.316, 6.784, 16.038], [2.55, 6.293, 17.705], [9.198, 4.085, 13.87], [6.113, 2.088, 21.795], [7.932, 1.164, 20.011], [4.19, 0.339, 18.289], [9.411, 5.61, 19.076]]}, "run_times": ["melt and quench of 2 cells with the learned potential PET-MAD, 64 runs (172 atoms): 2,298 to 9,386 s each on 4 vCPUs (AMD EPYC, Intel Xeon).", "r²SCAN relaxation, 128 runs (172 atoms): 112 to 1,208 s each on 16 vCPUs (AMD EPYC, Intel Xeon).", "HSE06 single point, 4 runs (172 atoms): 526 to 946 s each on 16 vCPUs (AMD EPYC, Intel Xeon)."]}